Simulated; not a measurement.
{"title": "Ca dissolved in NbC", "series": ["Ca in conducting carbides, on a metal's site", "Guests in NbC, on the Nb site"], "method": "Plane-wave PAW DFT in our DFT code, in a neutral periodic cell of the ideal crystal, of fixed size, at 0 K, with no zero-point energy or spin–orbit coupling. The learned potentials PET-MAD-S 1.6 and PET-OMat-S 1.0 proposed starting structures, and give none of the values. r²SCAN relaxed them with quicker settings: a 2×2×2 k-mesh, a smearing of 0.2 eV, coarser grids, larger cores for a host's late metals, and plane waves that fade out around 390 eV. r²SCAN's energies are single points at those structures, on a 5×5×5 mesh (interpolated from a coarser one) with that cutoff at 390 eV and a search for lower electronic and magnetic states, and are extrapolated from a smearing of 0.1 eV to none. PBEsol, RPBE and optB86b-vdW gave single points on the coarse mesh, with spin only where r²SCAN has moments and with those structures stretched to each one's own lattice, and take r²SCAN's correction for the mesh.", "definitions": "A solution energy is that of putting one guest atom in the crystal, and is positive where that costs energy. The guest comes from face-centred cubic Ca. A removed host atom goes to a reservoir at either of two limits. Each is where the host meets that pure element (body-centred cubic Nb; diamond) or, if that comes first, where the other element's vacancies cost nothing. Each method has its own limits, which are named as in r²SCAN. These are outer bounds, which ignore antisites, the host's other compounds and any that the guest would form. A relaxation volume is by how much the defect would swell a free crystal, from the cell's pressure. The strain energy is roughly what that swelling would take off the solution energy, and hasn't been taken off. A route's highest saddle includes the making of any vacancy, and so is its activation energy in equilibrium, along its easiest direction. Routes and sites that aren't listed aren't compared, and may be lower.", "known_errors": "These solution energies haven't been checked against measurements. In compounds, activation energies were on average 51% off the measured ones, and 9 of 10 were too high. That misses our mark for the values. In tests, a final mesh 1.6 times as dense moved 9 solution energies by 0.03 eV on average (0.9% of their size, and 0.06 eV at most). Cells of twice the size moved 15 solution energies by 0.05 eV on average (1.4% of their size, and 0.19 eV at most). VASP in our DFT code's place moved 9 solution energies by 0.01 eV on average (0.3% of their size, and 0.03 eV at most).", "doubts": ["Some of these results are doubtful; see the notes after them."], "host": {"name": "NbC", "structure": "rock salt", "space_group": "Fm-3m (225)", "r²SCAN lattice constants, Å": [4.482, 4.482, 4.482], "r²SCAN bulk modulus, GPa": 311, "supercell": "128 sites, at least 12.68 Å from their images", "formation energy, eV per atom": {"r²SCAN": -0.69, "PBEsol": -0.63, "RPBE": -0.61, "optB86b-vdW": -0.65}, "r²SCAN mean Bader charges, e": {"Nb": 1.85, "C": -1.85}, "r²SCAN chemical potentials, in eV from the pure elements'": {"Nb-rich (where C vacancies cost nothing)": {"Nb": -1.32, "C": -0.06}, "C-rich": {"Nb": -1.38, "C": 0.0}}}, "sites": {"on the Nb site": {"solution energy, eV": {"against pure Nb": {"r²SCAN": 2.01, "PBEsol": 2.26, "RPBE": 2.3, "optB86b-vdW": 1.98}, "Nb-rich (where C vacancies cost nothing)": {"r²SCAN": 0.69, "optB86b-vdW": 0.8}, "C-rich": {"r²SCAN": 0.63, "optB86b-vdW": 0.68}}, "agreement": "r²SCAN, PBEsol, RPBE and optB86b-vdW put its value against pure Nb from 1.98 to 2.30 eV, a spread of 16% of r²SCAN's value.", "in r²SCAN": {"guest's nearest atoms' distances, Å": {"C": [2.34, 2.34, 2.34, 2.34, 2.34, 2.34]}, "guest's Bader charge, e": 1.26, "guest's Bader volume, Å³": 9.6, "guest's moment, μB": 0.0, "relaxation volume, Å³": 5.0, "those distances in the perfect crystal, Å": {"C": [2.24, 2.24, 2.24, 2.24, 2.24, 2.24]}, "guest's distance from the site, Å": 0.01, "largest move of a host atom, Å": 0.1, "strain energy of the fixed cell, eV": 0.02, "atoms around the guest (x y z from it, Å)": "C 0.01 -2.34 0.01; C -2.34 0.01 0.01; C 0.01 0.01 -2.34; C 0.01 2.34 0.01; C 2.34 0.01 0.01; C 0.01 0.01 2.34; Nb 2.24 0.02 2.24; Nb 2.24 2.24 0.02; Nb 0.02 2.24 2.24; Nb 0.02 -2.25 -2.25; Nb -0.01 2.27 -2.23; Nb -2.25 -2.25 0.02; Nb -2.23 2.27 -0.01; Nb 2.27 -0.01 -2.23; Nb -2.23 -0.01 2.27; Nb -0.01 -2.23 2.27; Nb 2.27 -2.23 -0.01; Nb -2.25 0.02 -2.25"}}}, "compared": {"Nb-rich (where C vacancies cost nothing)": {"each route's highest saddle over the guest on its lowest site, eV": {"by Nb vacancies": {"r²SCAN": 7.93, "optB86b-vdW": 8.26}}}, "C-rich": {"each route's highest saddle over the guest on its lowest site, eV": {"by Nb vacancies": {"r²SCAN": 7.87, "optB86b-vdW": 8.13}}}}, "notes_on_the_results": {"doubts": ["In PBEsol and RPBE, unlike r²SCAN, this ideal crystal would gain by forming vacancies or its elements at any chemical potentials, so they have no values at the limits. In PBEsol that may come only from a slight distortion of the perfect supercell.", "The route by Nb vacancies has doubts, which its own record lists."]}, "run_times": ["r²SCAN relaxation of the perfect supercell, in our DFT code (128 atoms): 99 s on 16 vCPUs (AMD EPYC).", "r²SCAN single points at the full cutoff, on the fine mesh with a search for lower electronic states, and on the coarse mesh, in our DFT code (128 atoms): 658 s on 16 vCPUs (AMD EPYC).", "single points in PBEsol, RPBE, optB86b-vdW, in our DFT code (128 atoms): 96 s on 8 vCPUs (AMD EPYC).", "relaxations of a reference crystal or molecule in each functional, in our DFT code, 8 runs (1 to 8 atoms): 4 to 15 s each on 8 vCPUs (AMD EPYC, Intel Xeon 6975P-C).", "a search for single sites' forms with the learned potential PET-OMat-S 1.0, which only proposes structures (128 atoms): 74 s on 4 vCPUs (AMD EPYC).", "r²SCAN relaxations of one site, in our DFT code (128 atoms): 193 s on 8 vCPUs (AMD EPYC 9755).", "r²SCAN single points at the full cutoff, on the fine mesh with a search for lower electronic states, and on the coarse mesh, in our DFT code (128 atoms): 27 s on one H100.", "single points in PBEsol, RPBE, optB86b-vdW, in our DFT code (128 atoms): 9 s on one H100."]}